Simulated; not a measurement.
{"formula": "LaMn2AmO6", "space_group": "Pmc2_1", "property": "refractive index and optical absorption", "method": {"name": "r²SCAN+U by independent particles, moved to HSE06's gap, without excitons, local fields, phonons or spin–orbit coupling", "program": "dft", "known_error": "In our test on PbTe, whose gap spin–orbit coupling nearly closes, this method falsely made it a solar cell of 28% efficiency."}, "notes": ["Spin–orbit coupling, which is left out, splits a partly filled f shell, and may change the gap and this spectrum markedly.", "HSE06 can hold up moments and open a false gap in a compound that is really a metal, as many with one d electron or a mixed valence are.", "The onsets share the error of HSE06's gap. We have no test on such magnets, and in our tests on four magnetic dioxides of actinides HSE06 missed the measured gap by 0.3 eV on average.", "The remaining notes are on the crystal's structure and ground state.", "Nearly all the compounds of Am from which the hull is built are copies of like elements' compounds, so a missing competing phase is likelier than usual.", "A partly filled 5f shell has several states in r²SCAN, and a calculation can end in one that is up to 0.1 eV per atom above the lowest, with another gap and another ranking of the magnetic orders. In our tests against measurement, r²SCAN bound trivalent americium too weakly, by about 0.8 eV for each Am atom, and tetravalent by 0.4. So it can make americium divalent where it really isn't.", "The ground state's moments on americium are the spins alone, without the orbital moments that spin–orbit coupling brings. In trivalent americium, the usual kind, the orbital moment cancels the spin, so americium may really have no moment.", "r²SCAN puts the filled 5f levels of americium too high and the empty ones too low, so the real gap may be much wider than r²SCAN's, as it was by 1.5 to 2 eV in our tests of three dioxides.", "With spin–orbit coupling a gap in r²SCAN+U is usually too narrow, so it needn't be nearer the real one than the gap without.", "r²SCAN+U can choose the wrong magnetic order, or give one to a crystal that really has none."], "caution": "Some of these results are doubtful; see the notes after them.", "structure": {"cell": {"a": 7.644, "b": 5.471, "c": 5.82}, "sites": [["La", "2a", 0, 0.2398, 0], ["Mn", "4c", 0.2535, 0.2496, 0.4409], ["Am", "2b", 0.5, 0.2576, 0.878], ["O", "2a", 0, 0.3254, 0.4249], ["O", "2b", 0.5, 0.161, 0.4665], ["O", "4c", 0.2142, 0.037, 0.7582], ["O", "4c", 0.2948, 0.4624, 0.1213]], "relaxed_in": "r²SCAN+U (U = 1.7 eV on Mn)", "starting_structure": "a guess, made by putting other elements into another crystal's structure, with its cell estimated from like compounds, by learned potentials and a fit to DFT's volumes"}, "values": {"refractive_index_at_long_wavelengths": 2.41, "electronic_permittivity": 5.82, "refractive_index_at_589_nm": 2.89, "refractive_index_at_589_nm_by_polarisation": {"along a": 2.54, "along b": 3.13, "along c": 2.97}, "birefringence_at_long_wavelengths": 0.134, "birefringence_at_589_nm": 0.587, "abbe_number": null, "onset_of_direct_absorption_at_1_per_μm_eV": 2.07, "onset_above_band_gap_eV": 0.63, "onset_of_direct_absorption_at_10_per_μm_eV": 2.69, "direct_absorption_at_589_nm_per_μm": 3.4, "efficiency_of_an_ideal_solar_cell_0.5_μm_thick_by_direct_absorption_percent": 14.1}, "ground_state": {"method": "r²SCAN+U", "program": "dft", "energy_above_hull_meV_per_atom": 13, "magnetic_order": "ferrimagnetic"}, "notes_on_the_results": {"notes": ["Spin–orbit coupling takes much of r²SCAN+U's gap, so this spectrum, which lacks it, may be far from the real one.", "Every transition is moved up by 1.30 eV, which makes the least direct gap 1.46 eV, as in HSE06. That is also its band gap, to within 0.02 eV.", "The transition across r²SCAN+U's least direct gap, at Γ, is forbidden or nearly so: its Kane energy 2|p|²/m is under 0.01 eV. No transition at that point up to 3.0 eV higher has a mean Kane energy of 1 eV.", "Direct absorption that is under 1 per μm, but can still matter in a thick piece, begins at the least direct gap of 1.46 eV.", "The polarisations' onsets lie close together: their spread, from where one reaches 1 per μm to where all do, is 0.05 eV.", "Up to 8 eV, the mean ε₂, smoothed by 0.1 eV, has peaks of 1.0 at 2.2 eV, 5.7 at 3.4 eV and 4.9 at 7.3 eV.", "Light of 589 nm lies above the direct gap, so the index there is the real part of a complex one, which we haven't tested and which can change fast with the wavelength. The mean index rises by 0.2406 from 656 to 486 nm, for an Abbe number of 7.8, which doesn't count, since the crystal absorbs at or near those wavelengths.", "Sunlight (AM1.5G) offers 31.1 mA/cm² above the band gap of 1.44 eV, of which a film 500 nm thick on a mirror, with no reflection at its front, absorbs 13.6. With only the radiative loss of a perfect absorber with that gap, a film's efficiency would be 14.1%. That is as uncertain as the absorption near the edge.", "The shift exceeds the gap that it corrects, so the strength of the absorption near the edge is uncertain. Where that absorption is strong, the index is uncertain too, even at long wavelengths. In a magnet one shift for all transitions is crude, and those within an ion's own shell, which colour many such crystals, are missing. With Am, spin–orbit coupling could lower the edge by anything from almost nothing to about 1.2 eV, and no value from this spectrum is corrected for that. If p, d or f levels of Am form a band edge, spin–orbit coupling mixes them, which can brighten a weak or forbidden transition, though not one that parity forbids. r²SCAN+U misplaces the f levels of La and Am, so the transitions from or to them are unreliable."]}, "run_times": {"this_property": ["HSE06 single point with band energies, 2 runs (20 atoms, 36 k-points, bands at 8 k-points, spin-polarised): 8.2 to 15 min each on 16 vCPUs (Intel Xeon).", "PBEsol+U single point, 2 runs (20 atoms, 18 k-points, spin-polarised): 32 to 35 s each on 4 vCPUs (Intel Xeon).", "PBEsol+U search for the lowest filling of the orbitals (20 atoms, 18 k-points, spin-polarised, light settings): 3.0 min on 4 vCPUs (Intel Xeon).", "r²SCAN+U single point with independent-particle optics, 2 runs (20 atoms, 392 k-points, spin-polarised): 5.7 min (1 k-point for the optics, 92 empty bands) and 48 min (123 empty bands, k·p interpolation between the k-points) on 16 vCPUs (Intel Xeon).", "Together these used 21 vCPU-hours."]}}